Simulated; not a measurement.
{"reaction": "Co(acac)3 + H2 → CoH(acac)2 + Hacac", "what": "Exchange of acac in tris(acetylacetonato)cobalt with H2, in the gas", "ligands": {"acac": "acetylacetonato"}, "about": "Each species is calculated as one uncharged molecule in vacuum, in its lowest form found, whatever its form in a real solid, liquid or vapour. Molecules are chosen to fill series, and some have never been made.", "series": ["Exchange of acac in M(acac)3 with H2, in the gas", "Exchange of acac in Co(acac)3 with a co-reactant, in the gas"], "method": {"program": "The DFT code, in Gaussian basis sets, with all electrons and scalar relativity (X2C).", "structures": "Shapes, conformers and spins were searched with the learned potential OrbMol-v2. The lowest few of each spin were then relaxed in PBE0-D3(BJ), which also gave the harmonic vibrations. That used x2c-TZVPPall on C and H, and the energies' basis on other atoms.", "energies": "Single points on those structures, each with a search for lower electronic states, in x2c-TZVPPall (quadruple zeta from K on) with added diffuse functions, and with no counterpoise correction. Open shells are unrestricted, and so is a singlet where that lowers it. Each species has the spin that is lowest in ωB97M-V, which is the main method. ωB97M(2) is a double hybrid. Its second-order term can fail badly for a partly filled d shell, above all in the first row.", "thermal_terms": "An ideal gas at 1 bar, of rigid rotors with PBE0-D3(BJ)'s unscaled harmonic vibrations. The entropy of modes under about 100 cm⁻¹ is damped by Grimme's formula. Only one conformer counts, so entropies and free energies of floppy molecules are rough. All the methods share these terms, and the spin–orbit shift.", "charges_and_bond_orders": "Intrinsic charges and spin populations come from the DFT code's own form of intrinsic atomic orbitals, and bond orders are Wiberg–Mayer indices in similar orbitals.", "spin_orbit_coupling": "Only degenerate radicals' first-order lowering is counted, from their PBE0 orbitals, or for a free atom from the DFT code's built-in PBE atom."}, "check_against_measurements": "This reaction counts as unchecked, as the check had too few cases like it. On 30 measured exchange enthalpies (nearly all the mean, per ligand, of replacing all of a centre's halides, methyls or hydrides with HF or water), ωB97M-V is off by a mean of 5 kJ/mol (11%), and passes the marks that were set beforehand.", "check_of_the_search": "Of 139 random reactions that were searched again, with 2.5 times the effort and other random starts, 0 of 263 species and 2 of 32 saddles came out over 4 kJ/mol lower. The largest fall in a barrier was 41 kJ/mol (13%). The reaction enthalpies moved by a mean of 0.1 kJ/mol (0.04%). That leaves out 1 whose repeat hadn't ended.", "products_less_reactants": {"enthalpy_at_298_K_kJ_per_mol": {"ωB97M-V": 97.2, "PBE0-D3(BJ)": 82.1, "r²SCAN-D4": 116.4, "ωB97M(2)": 91.4}, "agreement": "The 4 values agree on its sign. They span 34 kJ/mol, or 35% of ωB97M-V's.", "its_parts_kJ_per_mol": {"ωB97M-V electronic energy": 86.6, "spin–orbit shift": 0.0, "PBE0-D3(BJ) zero-point energy": 17.3, "heating to 298 K": -6.6}, "PBE0-D3(BJ)_entropy_at_298_K_J_per_mol_K": 99, "ωB97M-V_Gibbs_energy_at_1_bar_kJ_per_mol": {"298 K": 68, "500 K": 46, "700 K": 25}, "D3(BJ)_dispersion's_part_of_PBE0's_value_kJ_per_mol": 20.2}, "barrier": {"path": "One step, in the reactant's spin, in which one molecule of the co-reactant binds to the centre, and passes a hydrogen to the leaving ligand's donor atom. No other mechanism was searched, and one may be faster. Oxidative addition followed by reductive elimination, a common path on a centre with d electrons to spare, wasn't searched.", "search": "It's the lowest found in 32 tries with the learned potential OrbMol-v2, refined in PBE0-D3(BJ). It was followed downhill to both sides in PBE0-D3(BJ) too.", "check_against_measurements": "This kind of step is unchecked, as the check had no such case. A check on 9 measured activation energies (of β-hydride elimination from alkyls of B, Al and Ga, and of the decay of SiH4, Si2H6 and GeH4) missed its marks, as only 5 gave a saddle in PBE0. With ωB97M-V added for such saddles, 9 of the same cases give one, and ωB97M-V is off by a mean of 10 kJ/mol (6.3%), and most on Si2H6, whose saddle lies under its products. Its changes between like molecules are 83% off, and too few are clear for a verdict.", "from_the_separate_reactants_to_the_saddle_without_tunnelling": {"enthalpy_at_298_K_kJ_per_mol": {"ωB97M-V": 176.6, "PBE0-D3(BJ)": 163.8, "r²SCAN-D4": 173.9, "ωB97M(2)": 185.4}, "agreement": "The 4 values agree on its sign. They span 22 kJ/mol, or 12% of ωB97M-V's.", "its_parts_kJ_per_mol": {"ωB97M-V electronic energy": 175.9, "spin–orbit shift": 0.0, "PBE0-D3(BJ) zero-point energy": 4.3, "heating to 298 K": -3.6}, "PBE0-D3(BJ)_entropy_at_298_K_J_per_mol_K": -80, "ωB97M-V_Gibbs_energy_at_1_bar_kJ_per_mol": {"298 K": 201, "500 K": 218, "700 K": 235}, "D3(BJ)_dispersion's_part_of_PBE0's_value_kJ_per_mol": -8.3}, "saddle_in_PBE0-D3(BJ)": {"imaginary_wavenumber_cm⁻¹": 303, "breaking": [{"bond": "H–H", "length_Å": 0.758, "order": 0.91}, {"bond": "Co–O", "length_Å": 3.069, "order": 0.03}], "forming": [{"bond": "O–H", "length_Å": 1.941, "order": 0.03}, {"bond": "Co–H", "length_Å": 2.297, "order": 0.04}], "moving_hydrogen's_intrinsic_charge_e": 0.02, "centre's_intrinsic_charge_e": 1.42, "atoms_Å": "Co 0.000 0.000 0.000; C 4.034 -3.189 -0.317; C 2.707 -2.463 -0.340; O 2.299 -1.916 0.682; C 1.995 -2.507 -1.587; C 0.687 -2.144 -1.787; C 0.031 -2.466 -3.101; O -0.118 -1.605 -0.935; H 4.523 -3.030 0.642; H 3.881 -4.260 -0.472; H 4.678 -2.836 -1.125; H 2.494 -2.996 -2.413; H 0.702 -2.972 -3.793; H -0.340 -1.544 -3.557; H -0.840 -3.098 -2.916; C -0.111 3.349 2.444; C -0.162 1.904 2.054; O 0.067 1.683 0.825; C -0.427 0.934 3.009; C -0.465 -0.434 2.714; C -0.688 -1.429 3.809; O -0.312 -0.939 1.571; H -0.839 3.906 1.852; H -0.314 3.495 3.503; H 0.875 3.750 2.204; H -0.588 1.244 4.031; H -0.833 -0.954 4.777; H 0.175 -2.096 3.852; H -1.557 -2.042 3.564; C -3.840 0.607 -1.330; C -2.343 0.637 -1.307; O -1.834 0.202 -0.234; C -1.645 1.118 -2.412; C -0.254 1.212 -2.475; C 0.402 1.795 -3.688; O 0.543 0.840 -1.569; H -4.170 -0.432 -1.273; H -4.246 1.067 -2.228; H -4.226 1.119 -0.447; H -2.216 1.465 -3.260; H -0.322 2.097 -4.441; H 1.085 1.056 -4.111; H 1.002 2.656 -3.391; H 2.145 0.748 0.341; H 2.258 0.018 0.514"}}, "rates": {"method": "Transition-state theory for this one path, with no tunnelling or recrossing, for a free precursor molecule in 100 Pa of the co-reactant. It's capped where the step or its reverse would outrun the collisions of hard spheres 5 Å across. Oxidative addition followed by reductive elimination, a common path on a centre with d electrons to spare, wasn't searched. It's the forward rate alone, in the high-pressure limit, so a small molecule at a reactor's pressure can be far slower, and a surface far faster. The rates aren't checked against measurements, and an error of 10 kJ/mol changes one 8-fold at 300 °C. The methods share their entropies, whose error can be tenfold too, and isn't in the spread.", "200 °C": {"log10_of_the_rate_per_s": {"ωB97M-V": -13.8, "PBE0-D3(BJ)": -12.4, "r²SCAN-D4": -13.5, "ωB97M(2)": -14.7}, "spread_across_methods_in_powers_of_ten": 2.4, "in_ωB97M-V": {"set_by": "the saddle", "ΔH_kJ_per_mol": 177, "log10_of_the_prefactor_of_exp(−ΔH/RT)_per_s": 5.7}}, "300 °C": {"log10_of_the_rate_per_s": {"ωB97M-V": -10.3, "PBE0-D3(BJ)": -9.1, "r²SCAN-D4": -10.1, "ωB97M(2)": -11.1}, "spread_across_methods_in_powers_of_ten": 2.0, "in_ωB97M-V": {"set_by": "the saddle", "ΔH_kJ_per_mol": 177, "log10_of_the_prefactor_of_exp(−ΔH/RT)_per_s": 5.8}}, "400 °C": {"log10_of_the_rate_per_s": {"ωB97M-V": -7.9, "PBE0-D3(BJ)": -6.9, "r²SCAN-D4": -7.7, "ωB97M(2)": -8.6}, "spread_across_methods_in_powers_of_ten": 1.7, "in_ωB97M-V": {"set_by": "the saddle", "ΔH_kJ_per_mol": 177, "log10_of_the_prefactor_of_exp(−ΔH/RT)_per_s": 5.9}}}, "species": [{"species": "Co(acac)3", "name": "tris(acetylacetonato)cobalt", "formula": "C15H21CoO6", "spin": "singlet", "spins_tried": ["singlet", "triplet", "quintet"], "starts_relaxed": {"by the learned potential": 46, "by DFT, until clearly higher": 6}, "in_PBE0-D3(BJ)": {"bonds_to_the_centre": [{"ligand": "acac", "count": 3, "binds": "by 2 of its 2 possible donor atoms", "distances_Å": {"Co–O": [1.875, 1.875]}, "sum_of_those_bonds'_orders": 0.8, "ligand's_intrinsic_charge_e": -0.45}], "angles_degrees": {"O–Co–O": [88, 89, 96, 174, 175]}, "centre's_charge_e": {"intrinsic": 1.35, "Bader": 1.58}, "dipole_moment_D": 0.04, "highest_filled_level_eV": -6.29, "orbital_gap_eV": 5.3, "zero_point_energy_kJ_per_mol": 899.6, "entropy_at_298_K_J_per_mol_K": 677, "strongest_harmonic_infrared_bands_[cm⁻¹,km/mol]": [[1455, 328], [1474, 161], [1517, 370], [1577, 927], [1658, 1646]], "atoms_Å": "Co 0.000 0.000 0.000; C 3.823 -1.572 0.205; C 2.377 -1.444 -0.168; O 1.794 -0.440 0.324; C 1.793 -2.399 -1.001; C 0.459 -2.361 -1.407; C -0.078 -3.451 -2.284; O -0.381 -1.472 -1.098; H 3.914 -1.583 1.292; H 4.278 -2.470 -0.209; H 4.360 -0.693 -0.156; H 2.408 -3.217 -1.347; H 0.691 -4.162 -2.577; H -0.528 -3.009 -3.174; H -0.871 -3.977 -1.748; C 0.463 3.021 2.791; C 0.153 1.667 2.228; O 0.294 1.573 0.977; C -0.250 0.641 3.082; C -0.546 -0.653 2.653; C -0.986 -1.681 3.652; O -0.486 -1.067 1.463; H -0.151 3.769 2.288; H 0.293 3.070 3.864; H 1.506 3.262 2.577; H -0.337 0.860 4.136; H -0.977 -1.297 4.670; H -0.333 -2.552 3.582; H -1.995 -2.012 3.398; C -3.753 1.440 -0.988; C -2.274 1.207 -1.066; O -1.807 0.477 -0.149; C -1.540 1.784 -2.102; C -0.165 1.617 -2.263; C 0.535 2.294 -3.403; O 0.588 0.930 -1.518; H -4.267 0.479 -1.045; H -4.110 2.090 -1.783; H -3.996 1.879 -0.019; H -2.066 2.395 -2.820; H -0.157 2.825 -4.055; H 1.086 1.550 -3.981; H 1.266 2.998 -3.001"}}, {"species": "H2", "name": "hydrogen", "formula": "H2", "smiles": "[H][H]", "spin": "singlet"}, {"species": "CoH(acac)2", "name": "bis(acetylacetonato)hydridocobalt", "formula": "C10H15CoO4", "spin": "singlet", "spins_tried": ["singlet", "triplet", "quintet"], "electronic_energies_of_other_low_spins_over_this_one_kJ_per_mol": {"triplet": {"ωB97M-V": 51.1, "PBE0-D3(BJ)": 31.1, "r²SCAN-D4": 62.0, "ωB97M(2)": 99.7}}, "starts_relaxed": {"by the learned potential": 74, "by DFT, until clearly higher": 6}, "in_PBE0-D3(BJ)": {"bonds_to_the_centre": [{"ligand": "H", "count": 1, "distances_Å": {"Co–H": 1.407}, "bond_order": 0.89, "relaxed_force_constant_N_per_m": 284, "ligand's_intrinsic_charge_e": -0.07}, {"ligand": "acac", "count": 2, "binds": "by 2 of its 2 possible donor atoms", "distances_Å": {"Co–O": [1.855, 1.855]}, "sum_of_those_bonds'_orders": 0.78, "ligand's_intrinsic_charge_e": -0.49}], "angles_degrees": {"H–Co–O": [93], "O–Co–O": [85, 94, 174]}, "centre's_charge_e": {"intrinsic": 1.05, "Bader": 1.22}, "dipole_moment_D": 0.31, "highest_filled_level_eV": -6.15, "orbital_gap_eV": 5.08, "zero_point_energy_kJ_per_mol": 620.4, "entropy_at_298_K_J_per_mol_K": 539, "strongest_harmonic_infrared_bands_[cm⁻¹,km/mol]": [[1451, 285], [1474, 154], [1505, 178], [1582, 773], [1640, 1077]], "atoms_Å": "Co 0.000 0.000 0.000; H -0.237 1.245 -0.612; C -3.564 -1.453 -1.511; C -2.625 -0.787 -0.554; O -1.406 -0.813 -0.896; C -3.113 -0.213 0.619; C -2.275 0.335 1.589; C -2.850 0.846 2.874; O -1.017 0.432 1.490; H -4.596 -1.422 -1.166; H -3.259 -2.492 -1.650; H -3.490 -0.964 -2.484; H -4.175 -0.245 0.808; H -3.927 0.706 2.929; H -2.372 0.333 3.711; H -2.615 1.908 2.973; C 3.572 1.414 1.530; C 2.627 0.770 0.562; O 1.437 0.649 0.976; C 3.087 0.342 -0.682; C 2.277 -0.347 -1.583; C 2.854 -0.870 -2.863; O 1.048 -0.597 -1.409; H 3.577 0.842 2.460; H 3.209 2.415 1.771; H 4.584 1.478 1.137; H 4.125 0.501 -0.934; H 2.680 -1.945 -2.923; H 3.920 -0.668 -2.948; H 2.330 -0.412 -3.704"}}, {"species": "Hacac", "name": "acetylacetone (enol)", "formula": "C5H8O2", "smiles": "CC(=O)/C=C(/C)O", "spin": "singlet"}], "run_times": ["search over shapes, conformers and spins, with the learned potential OrbMol-v2, 4 runs (2 to 43 atoms): 10 to 810 s each on 4 vCPUs (AMD EPYC).", "PBE0-D3(BJ) relaxations and vibrations, in the DFT code (43 atoms): 1,507 s on 32 vCPUs (AMD EPYC).", "single points in four functionals, with PBE0's charges and bond orders, in the DFT code, 2 runs (43 to 45 atoms): 537 to 668 s each on 32 vCPUs (AMD EPYC).", "PBE0-D3(BJ) relaxations and vibrations, in the DFT code, 2 runs (2 to 15 atoms): 3 to 47 s each on 4 vCPUs (AMD EPYC).", "single points in four functionals, with PBE0's charges and bond orders, in the DFT code, 2 runs (2 to 15 atoms): 10 to 66 s each on 4 vCPUs (AMD EPYC).", "PBE0-D3(BJ) relaxations and vibrations, in the DFT code (30 atoms): 2,064 s on 16 vCPUs (AMD EPYC).", "single points in four functionals, with PBE0's charges and bond orders, in the DFT code, 2 runs (30 atoms): 431 to 712 s each on 16 vCPUs (AMD EPYC).", "search for the saddle point, with the learned potential OrbMol-v2 (45 atoms): 2,052 s on 4 vCPUs (AMD EPYC).", "PBE0-D3(BJ) saddle search and vibrations, in the DFT code (45 atoms): 2,233 s on 32 vCPUs (AMD EPYC)."]}